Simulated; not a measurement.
{"formula": "SrNiRuGa2", "space_group": "I-4m2", "property": "optical response and colour of a metal", "method": {"name": "r²SCAN", "program": "dft", "known_error": "In our tests on 21 metals, its reflectance near 633 nm missed the measured one by 4 percentage points in the median, but by 19 to 28 in copper, TiN and AuAl₂, and in an earlier test by 38 in VN."}, "notes": ["The spectrum is that of independent particles, without local fields or spin–orbit coupling. The free electrons' damping isn't calculated, but taken as 0.1 eV. The transitions between bands are smeared by 0.1 eV, and their lifetimes, which would smooth peaks and dips, are left out.", "A reflectance is a flat surface's at normal incidence, and the colour is that of its mirror reflection in daylight. They and ε are means over polarisations. The film is free-standing and has that mean ε, and the sunlight is AM1.5G. The sphere is far smaller than the wavelength, and a value for a range is a mean over photon energy.", "The lowest plasmon is taken as the first energy at which ε₁ rises through zero with an ε₂ under 2, or under 5 if that zero is sharp. The strongest peak of energy loss can lie far higher. Over 8 eV ε₁ often grazes zero, so the plasmon can be many eV wide, and another zero could have counted. Its energy hasn't been tested against measurement."], "structure": {"cell": {"a": 4.251, "c": 10.388}, "sites": [["Sr", "2a", 0, 0, 0], ["Ni", "2c", 0, 0.5, 0.25], ["Ru", "2d", 0, 0.5, 0.75], ["Ga", "4e", 0, 0, 0.3599]], "relaxed_in": "r²SCAN", "starting_structure": "a calculated one from the Alexandria database"}, "values": {"unscreened_plasma_energy_of_free_electrons_eV": 2.36, "least_unscreened_plasma_energy_over_polarisations_eV": 1.38, "polarisation_of_plasmon_and_onset": "across c", "lowest_plasmon_eV": 13.1, "interband_onset_eV": null, "reflectance_percent": {"450 nm": 48, "550 nm": 52, "633 nm": 54, "650 nm": 55}, "permittivity_at_633_nm": {"ε1": -4.4, "ε2": 15}, "interband_ε2": {"0.5 eV": 31, "0.75 eV": 36, "1 eV": 48, "1.25 eV": 36, "1.5 eV": 28, "2 eV": 15, "3 eV": 8.5, "5 eV": 4.4}, "plasmonic_quality_−ε1/ε2_at_633_nm": 0.29, "colour_CIELAB": {"L*": 77, "a*": 0, "b*": 3, "C*": 3}, "sunlight_absorbed_by_an_opaque_piece_percent": 44, "daylight_through_a_10_nm_film_percent": 31, "width_of_hyperbolic_range_eV": 0.0, "absorption_of_a_small_sphere_in_water_um2_per_um3": {"400 to 700 nm": 20, "700 to 1350 nm": 5.1}, "mean_interband_ε2_from_800_to_2500_nm": 37}, "ground_state": {"method": "r²SCAN", "program": "dft", "energy_above_hull_meV_per_atom": 16, "magnetic_order": "none"}, "notes_on_the_results": {"notes": ["The free electrons' plasma energy is 2.36 eV (2.7 across c and 1.4 along c). The plasmon is given for light polarised across c, where the crystal conducts best. That polarisation's ε₁ first rises through zero at 0.43 eV, but with an ε₂ of 38 that is too damped to count as a plasmon. The lowest zero that is sharp, or has little loss, is the plasmon at 13.10 eV.", "Up to 8 eV, the mean ε₂ of the transitions between bands has a local peak of 49 at 1.0 eV. For light polarised across c, the ε₂ of the transitions between bands is already over 1 at 0.3 eV, the lowest energy that is looked at, so no onset is given. A clear window, in which it stays under 1 just above the plasmon, is looked for only where the plasmon lies under 5 eV.", "At 633 nm, by axis, ε is −7.8 + 18i across c and 2.4 + 9.9i along c. Depending on the polarisation, it reflects 62% across c and 38% along c, a contrast of 24 points.", "Between 0.5 and 5 eV, a small sphere of it in water absorbs with its most prominent peak at 4.46 eV, where its cross-section for each volume is 91 μm² per μm³ and ε is −1.9 + 3.6i for the polarisation that absorbs most. The sphere's plasmon needs ε₁ near −3.5 and a small ε₂.", "From 1.77 eV to 4.15 eV, ε₁ is negative for one polarisation and positive for another, and that is the widest of several such stretches. But to count as hyperbolic it has to be larger in size than ε₂ in both, and no such range is 0.05 eV wide. Within that stretch it comes nearest at 3.96 eV, where ε is −3.1 + 5.9i across c and 4.8 + 10i along c."]}, "run_times": {"this_property": ["r²SCAN single point with independent-particle optics (5 atoms, 600 k-points, 79 bands, k·p interpolation between the k-points): 57 s on 4 vCPUs (AMD EPYC)."]}}